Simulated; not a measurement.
{"material": "GaN/Al₀.₁₈₇₅Ga₀.₈₁₂₅N on ZnO(0001)", "family": "junctions of wurtzite nitrides and oxides", "design": {"substrate": "ZnO", "face": "0001", "first": "GaN", "second": "Al0.1875Ga0.8125N"}, "junction": "GaN/Al₀.₁₈₇₅Ga₀.₈₁₂₅N on ZnO(0001)", "substrate": "ZnO", "face": "0001", "method": "VASP. Each layer is strained to the substrate's lattice and relaxed in r²SCAN+rVV10. Its band edges are HSE06's, plus the shift that spin–orbit coupling gives the valence edge in r²SCAN. A superlattice of the two, relaxed in r²SCAN, lines them up. An alloy's conduction edge is the centre of its lowest unfolded valley.", "check_against_measurements": {"summary": "Against ten measured wurtzite junctions, all with GaN or ZnO as one side, changes in the barrier for holes were worse than predicting none. That comes from ScAlN on GaN, which missed a second-hand value (Jin et al., 2020, as quoted by Lonergan et al., 2026) by 0.79 eV. Our DFT code gives the same barrier within 0.01, and the cause is unchecked. Scandium was left out of these rules after that was seen. The other nine missed by 0.07 on average, where their measured barriers average only 0.11 and none is over 0.25, so they miss the bar too. Of four barriers for electrons, two came out at about half the measured value, and one at over twice it. Larger barriers are unchecked, and the gaps weren't scored.", "properties": {"barrier for electrons": {"bar": "missed, with only four measured junctions against the six needed, which were 0.18 eV off on barriers that average 0.33", "least_change_taken_as_resolved": "0.35 eV"}, "barrier for holes": {"bar": "missed, with an error in a change of 0.25 eV, or 0.09 without one junction with scandium, where predicting no change has 0.17 and the bar is half of that", "least_change_taken_as_resolved": "0.35 eV"}}, "failed": {"barrier for holes, counting one junction with scandium, which was then left out of the family": "an error in a change of 0.25 eV, against a bar of 0.09 and 0.17 for predicting no change"}}, "limits": "The atoms are at rest and the interfaces abrupt. Each layer is taken as coherent and uniform, whether or not it could be grown so. This method's gaps are mostly too small, by up to about 0.3 eV in cubic III–V compounds, 0.5 in cubic II–VI ones and 0.9 in ZnO, so it can close a narrow gap that is really open. On this polar face the layers' polarisation gives them fields. The barriers are the steps at the interfaces, without those. An alloy's small cell can split its top valence bands without any strain, which lifts its valence edge. The small cell also mixes the valleys, so the conduction edge can lie 0.3 eV above the cell's lowest level, and is then uncertain by about 0.1. The line-up is the mean over two cuts of the alloy's cell, of which the first is shown.", "definition": "A barrier is the step in energy that a carrier meets in passing from the first layer into the second, as the mean of the superlattice's two interfaces. For electrons it is the second layer's conduction edge less the first's, and for holes the first layer's valence edge less the second's.", "barriers_eV": {"HSE06": {"electrons": 0.198, "holes": 0.111}, "HSE06 with spin–orbit coupling": {"electrons": 0.198, "holes": 0.109}}, "alignment_as_calculated": "of type I, with both carriers in the first layer, though its smaller barrier is near enough to zero for the method's error to change the type", "fields_along_0001_in_the_superlattices_layers_MV_per_cm": [-0.8, 0.8], "first_layer": {"material": "GaN", "cell": "four atoms", "unstrained_a_by_Vegards_law_A": 3.182, "mean_strain_in_plane_percent": 1.45, "strain_along_growth_axis_percent": -0.68, "mean_tensile_stress_in_plane_GPa": 6.2, "mean_bond_lengths_A": {"Ga–N": 1.961}, "band_gap_eV": {"HSE06": 3.035, "HSE06 with spin–orbit coupling": 3.036}, "HSE06_valleys_above_conduction_edge_eV": {"Γ": [0.0], "U": [2.31, 2.31, 2.31], "M": [3.06, 3.06, 3.06], "K": [3.4]}, "r2SCAN_splitting_of_top_two_valence_bands_eV": 0.08, "structure_before_relaxing": {"cell_A": [[3.228, 0.0, 0.0], [-1.614, 2.796, 0.0], [0.0, 0.0, 5.137]], "symbols": ["Ga", "N", "Ga", "N"], "positions_A": [[0.0, 1.864, 1.284], [0.0, 1.864, 3.21], [1.614, 0.932, 3.852], [1.614, 0.932, 0.642]]}, "structure_after_relaxing": {"cell_A": [[3.228, 0.0, 0.0], [-1.614, 2.796, 0.0], [0.0, 0.0, 5.146]], "symbols": ["Ga", "N", "Ga", "N"], "positions_A": [[0.0, 1.864, 1.273], [0.0, 1.864, 3.229], [1.614, 0.932, 3.846], [1.614, 0.932, 0.657]]}}, "second_layer": {"material": "Al0.1875Ga0.8125N", "cell": "one special quasirandom structure of 32 atoms", "unstrained_a_by_Vegards_law_A": 3.167, "mean_strain_in_plane_percent": 1.93, "strain_along_growth_axis_percent": -0.86, "mean_tensile_stress_in_plane_GPa": 8.4, "mean_bond_lengths_A": {"Al–N": 1.915, "Ga–N": 1.965}, "band_gap_eV": {"HSE06": 3.343, "HSE06 with spin–orbit coupling": 3.342}, "HSE06_valleys_above_conduction_edge_eV": {"Γ": [0.0], "U": [2.08, 2.09, 2.08], "M": [2.71, 2.73, 2.71], "K": [3.08]}, "r2SCAN_splitting_of_top_two_valence_bands_by_strain_and_the_cells_low_symmetry_eV": 0.119, "structure_before_relaxing": {"cell_A": [[6.456, 0.0, 0.0], [-3.228, 5.591, 0.0], [0.0, 0.0, 10.167]], "symbols": ["Al", "N", "Ga", "N", "Ga", "N", "Ga", "N", "Ga", "N", "Ga", "N", "Ga", "N", "Ga", "N", "Al", "N", "Ga", "N", "Ga", "N", "Ga", "N", "Ga", "N", "Al", "N", "Ga", "N", "Ga", "N"], "positions_A": [[0.0, 1.864, 1.271], [0.0, 1.864, 3.177], [1.614, 0.932, 3.813], [1.614, 0.932, 0.635], [0.0, 1.864, 6.354], [0.0, 1.864, 8.261], [1.614, 0.932, 8.896], [1.614, 0.932, 5.719], [-1.614, 4.659, 1.271], [-1.614, 4.659, 3.177], [0.0, 3.727, 3.813], [0.0, 3.727, 0.635], [-1.614, 4.659, 6.354], [-1.614, 4.659, 8.261], [0.0, 3.727, 8.896], [0.0, 3.727, 5.719], [3.228, 1.864, 1.271], [3.228, 1.864, 3.177], [4.842, 0.932, 3.813], [4.842, 0.932, 0.635], [3.228, 1.864, 6.354], [3.228, 1.864, 8.261], [4.842, 0.932, 8.896], [4.842, 0.932, 5.719], [1.614, 4.659, 1.271], [1.614, 4.659, 3.177], [3.228, 3.727, 3.813], [3.228, 3.727, 0.635], [1.614, 4.659, 6.354], [1.614, 4.659, 8.261], [3.228, 3.727, 8.896], [3.228, 3.727, 5.719]]}, "structure_after_relaxing": {"cell_A": [[6.456, 0.0, 0.0], [-3.228, 5.591, 0.0], [0.0, 0.0, 10.195]], "symbols": ["Al", "N", "Ga", "N", "Ga", "N", "Ga", "N", "Ga", "N", "Ga", "N", "Ga", "N", "Ga", "N", "Al", "N", "Ga", "N", "Ga", "N", "Ga", "N", "Ga", "N", "Al", "N", "Ga", "N", "Ga", "N"], "positions_A": [[-0.0, 1.862, 1.255], [0.0, 1.864, 3.148], [1.614, 0.938, 3.784], [1.617, 0.972, 0.698], [0.0, 1.861, 6.356], [0.0, 1.861, 8.311], [1.616, 0.934, 8.924], [1.614, 0.934, 5.741], [-1.616, 4.657, 1.266], [-1.649, 4.639, 3.221], [-0.0, 3.722, 3.796], [-0.0, 3.689, 0.677], [-1.62, 4.658, 6.344], [-1.616, 4.662, 8.307], [-0.0, 3.727, 8.913], [-0.0, 3.725, 5.751], [3.228, 1.865, 1.267], [3.228, 1.907, 3.168], [4.842, 0.938, 3.784], [4.839, 0.972, 0.698], [3.228, 1.868, 6.345], [3.228, 1.863, 8.301], [4.84, 0.934, 8.924], [4.842, 0.934, 5.741], [1.616, 4.657, 1.266], [1.649, 4.639, 3.221], [3.228, 3.722, 3.793], [3.228, 3.685, 0.672], [1.62, 4.658, 6.344], [1.616, 4.662, 8.307], [3.228, 3.725, 8.916], [3.228, 3.724, 5.695]]}}, "superlattice_before_relaxing": {"cell_A": [[6.456, 0.0, 0.0], [-3.228, 5.591, 0.0], [0.0, 0.0, 30.73]], "symbols": ["Ga", "N", "Ga", "N", "Ga", "N", "Ga", "N", "Ga", "N", "Ga", "N", "Ga", "N", "Ga", "N", "Ga", "N", "Ga", "N", "Ga", "N", "Ga", "N", "Ga", "N", "Ga", "N", "Ga", "N", "Ga", "N", "Ga", "N", "Ga", "N", "Ga", "N", "Ga", "N", "Ga", "N", "Ga", "N", "Ga", "N", "Ga", "N", "Al", "N", "Ga", "N", "Ga", "N", "Ga", "N", "Ga", "N", "Ga", "N", "Ga", "N", "Ga", "N", "Al", "N", "Ga", "N", "Ga", "N", "Ga", "N", "Ga", "N", "Al", "N", "Ga", "N", "Ga", "N", "Al", "N", "Ga", "N", "Ga", "N", "Ga", "N", "Al", "N", "Ga", "N", "Ga", "N", "Al", "N"], "positions_A": [[-0.0, 1.864, 1.273], [0.0, 1.864, 3.229], [1.614, 0.932, 3.846], [1.614, 0.932, 0.657], [-0.0, 1.864, 6.419], [0.0, 1.864, 8.375], [1.614, 0.932, 8.992], [1.614, 0.932, 5.802], [-0.0, 1.864, 11.564], [0.0, 1.864, 13.521], [1.614, 0.932, 14.137], [1.614, 0.932, 10.948], [-1.614, 4.659, 1.273], [-1.614, 4.659, 3.229], [-0.0, 3.727, 3.846], [-0.0, 3.727, 0.657], [-1.614, 4.659, 6.419], [-1.614, 4.659, 8.375], [-0.0, 3.727, 8.992], [-0.0, 3.727, 5.802], [-1.614, 4.659, 11.564], [-1.614, 4.659, 13.521], [-0.0, 3.727, 14.137], [-0.0, 3.727, 10.948], [3.228, 1.864, 1.273], [3.228, 1.864, 3.229], [4.842, 0.932, 3.846], [4.842, 0.932, 0.657], [3.228, 1.864, 6.419], [3.228, 1.864, 8.375], [4.842, 0.932, 8.992], [4.842, 0.932, 5.802], [3.228, 1.864, 11.564], [3.228, 1.864, 13.521], [4.842, 0.932, 14.137], [4.842, 0.932, 10.948], [1.614, 4.659, 1.273], [1.614, 4.659, 3.229], [3.228, 3.727, 3.846], [3.228, 3.727, 0.657], [1.614, 4.659, 6.419], [1.614, 4.659, 8.375], [3.228, 3.727, 8.992], [3.228, 3.727, 5.802], [1.614, 4.659, 11.564], [1.614, 4.659, 13.521], [3.228, 3.727, 14.137], [3.228, 3.727, 10.948], [-0.0, 1.862, 16.692], [-0.0, 1.864, 18.585], [1.614, 0.938, 19.221], [1.617, 0.972, 16.135], [-0.0, 1.861, 21.793], [0.0, 1.861, 23.747], [1.616, 0.934, 24.361], [1.614, 0.934, 21.178], [-1.616, 4.657, 16.702], [-1.649, 4.639, 18.658], [-0.0, 3.722, 19.233], [-0.0, 3.689, 16.114], [-1.62, 4.658, 21.781], [-1.616, 4.662, 23.744], [-0.0, 3.727, 24.35], [-0.0, 3.725, 21.188], [3.228, 1.865, 16.703], [3.228, 1.907, 18.605], [4.842, 0.938, 19.221], [4.839, 0.972, 16.135], [3.228, 1.868, 21.782], [3.228, 1.863, 23.738], [4.84, 0.934, 24.361], [4.842, 0.934, 21.178], [1.616, 4.657, 16.702], [1.649, 4.639, 18.658], [3.228, 3.722, 19.23], [3.228, 3.685, 16.109], [1.62, 4.658, 21.781], [1.616, 4.662, 23.744], [3.228, 3.725, 24.352], [3.228, 3.724, 21.132], [-0.0, 1.862, 26.887], [-0.0, 1.864, 28.78], [1.614, 0.938, 29.416], [1.617, 0.972, 26.33], [-1.616, 4.657, 26.898], [-1.649, 4.639, 28.854], [-0.0, 3.722, 29.428], [-0.0, 3.689, 26.309], [3.228, 1.865, 26.899], [3.228, 1.907, 28.8], [4.842, 0.938, 29.416], [4.839, 0.972, 26.33], [1.616, 4.657, 26.898], [1.649, 4.639, 28.854], [3.228, 3.722, 29.426], [3.228, 3.685, 26.305]]}, "superlattice_after_relaxing": {"cell_A": [[6.456, 0.0, 0.0], [-3.228, 5.591, 0.0], [0.0, 0.0, 30.73]], "symbols": ["Ga", "N", "Ga", "N", "Ga", "N", "Ga", "N", "Ga", "N", "Ga", "N", "Ga", "N", "Ga", "N", "Ga", "N", "Ga", "N", "Ga", "N", "Ga", "N", "Ga", "N", "Ga", "N", "Ga", "N", "Ga", "N", "Ga", "N", "Ga", "N", "Ga", "N", "Ga", "N", "Ga", "N", "Ga", "N", "Ga", "N", "Ga", "N", "Al", "N", "Ga", "N", "Ga", "N", "Ga", "N", "Ga", "N", "Ga", "N", "Ga", "N", "Ga", "N", "Al", "N", "Ga", "N", "Ga", "N", "Ga", "N", "Ga", "N", "Al", "N", "Ga", "N", "Ga", "N", "Al", "N", "Ga", "N", "Ga", "N", "Ga", "N", "Al", "N", "Ga", "N", "Ga", "N", "Al", "N"], "positions_A": [[0.0, 1.863, 1.272], [0.0, 1.862, 3.228], [1.615, 0.93, 3.838], [1.614, 0.934, 0.656], [0.0, 1.863, 6.413], [0.0, 1.863, 8.376], [1.614, 0.931, 8.994], [1.615, 0.93, 5.799], [-0.0, 1.862, 11.571], [-0.0, 1.861, 13.531], [1.615, 0.935, 14.154], [1.614, 0.931, 10.954], [-1.621, 4.656, 1.259], [-1.617, 4.657, 3.221], [0.0, 3.728, 3.836], [0.0, 3.724, 0.661], [-1.614, 4.658, 6.417], [-1.614, 4.658, 8.378], [0.0, 3.727, 8.997], [0.0, 3.727, 5.798], [-1.614, 4.661, 11.573], [-1.614, 4.663, 13.535], [-0.0, 3.726, 14.145], [-0.0, 3.727, 10.958], [3.228, 1.869, 1.265], [3.228, 1.865, 3.224], [4.841, 0.93, 3.838], [4.842, 0.934, 0.656], [3.228, 1.863, 6.416], [3.228, 1.863, 8.378], [4.842, 0.931, 8.994], [4.841, 0.93, 5.799], [3.228, 1.862, 11.569], [3.228, 1.861, 13.527], [4.841, 0.935, 14.154], [4.842, 0.931, 10.954], [1.621, 4.656, 1.259], [1.617, 4.658, 3.221], [3.228, 3.727, 3.842], [3.228, 3.723, 0.608], [1.614, 4.658, 6.416], [1.614, 4.658, 8.378], [3.228, 3.727, 8.996], [3.228, 3.727, 5.802], [1.614, 4.661, 11.573], [1.614, 4.663, 13.536], [3.228, 3.724, 14.141], [3.228, 3.727, 10.958], [-0.0, 1.862, 16.684], [0.0, 1.865, 18.576], [1.614, 0.939, 19.214], [1.616, 0.973, 16.124], [0.0, 1.862, 21.792], [0.0, 1.861, 23.748], [1.616, 0.935, 24.366], [1.614, 0.935, 21.171], [-1.617, 4.658, 16.695], [-1.65, 4.639, 18.651], [-0.0, 3.722, 19.227], [-0.0, 3.688, 16.103], [-1.62, 4.659, 21.777], [-1.616, 4.662, 23.743], [0.0, 3.728, 24.355], [0.0, 3.725, 21.182], [3.228, 1.866, 16.694], [3.228, 1.908, 18.595], [4.842, 0.939, 19.214], [4.84, 0.973, 16.124], [3.228, 1.868, 21.778], [3.228, 1.864, 23.736], [4.84, 0.935, 24.366], [4.843, 0.935, 21.171], [1.617, 4.658, 16.695], [1.65, 4.639, 18.651], [3.228, 3.722, 19.225], [3.228, 3.685, 16.096], [1.62, 4.659, 21.777], [1.616, 4.662, 23.743], [3.228, 3.725, 24.356], [3.228, 3.725, 21.126], [0.0, 1.862, 26.895], [0.0, 1.864, 28.788], [1.615, 0.939, 29.43], [1.617, 0.973, 26.335], [-1.617, 4.658, 26.906], [-1.651, 4.639, 28.863], [0.0, 3.722, 29.437], [-0.0, 3.689, 26.315], [3.228, 1.865, 26.906], [3.228, 1.907, 28.807], [4.841, 0.939, 29.43], [4.839, 0.973, 26.335], [1.617, 4.658, 26.906], [1.651, 4.639, 28.863], [3.228, 3.721, 29.437], [3.228, 3.685, 26.31]]}, "run_times": ["r²SCAN+rVV10 relaxation of a strained layer in VASP, 2 runs (4 to 32 atoms): 114 to 1,373 s each on 16 vCPUs (AMD EPYC).", "r²SCAN and HSE06 levels of a strained layer in VASP, 2 runs (4 to 32 atoms): 253 to 4,816 s each on 16 vCPUs (AMD EPYC, Intel Xeon).", "r²SCAN levels of a strained layer, without and with spin–orbit coupling, in VASP, 2 runs (4 to 32 atoms): 70 to 1,017 s each on 16 vCPUs (AMD EPYC).", "r²SCAN relaxation of the superlattice in VASP, 2 runs (96 atoms): 853 to 2,459 s each on 60 vCPUs (AMD EPYC, Intel Xeon)."]}